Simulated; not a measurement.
{"formula": "C14H19NO3S", "space_group": "P-1", "property": "spin–orbit splittings at the band edges", "method": {"name": "r²SCAN with spin–orbit coupling", "program": "dft", "known_error": "In our tests on 11 semiconductors with no atom heavier than tellurium, r²SCAN's split-off energies were typically 5% under the measured ones (in Carrier and Wei, arXiv:cond-mat/0403409), while its gaps are usually too narrow, and its spin splittings have had only one test against measurement (Sakano et al., arXiv:1205.3005)."}, "notes": ["The bands, and so the gap, were made self-consistent with spin–orbit coupling, with no atom moved.", "The crystal has an inversion, which with time reversal keeps every level twofold, so no band's spins are split.", "Coordinates of k are in the reciprocal axes of the conventional cell.", "The remaining notes are on the crystal's structure and ground state.", "In a crystal of molecules, the gap in r²SCAN+rVV10 was typically 35 to 45% narrower than by G₀W₀ in our tests."], "values": {"r²SCAN_gap_without_the_coupling_eV": 4.11, "r²SCAN_gap_with_the_coupling_eV": 4.11, "valence_top_at": "zone-boundary point k = (0.5, −0.5, 0.5)", "conduction_bottom_at": "near k = (0.46, −0.33, 0.25)", "valence_spin_splitting_meV": 0, "valence_spin_splitting_coefficient_α_eV_Å": 0, "conduction_spin_splitting_meV": 0, "conduction_spin_splitting_coefficient_α_eV_Å": 0}, "structure": {"cell": {"a": 5.25, "b": 10.731, "c": 11.139, "alpha": 94.86, "beta": 90, "gamma": 91.59}, "sites": [["C", "2i", -0.0024, 0.1956, 0.4177], ["C", "2i", 0.0636, 0.9951, 0.7674], ["C", "2i", 0.0732, 0.6936, 0.0428], ["C", "2i", 0.1059, 0.095, 0.8696], ["C", "2i", 0.1158, 0.8179, 0.1179], ["C", "2i", 0.1223, 0.9966, 0.3211], ["C", "2i", 0.152, 0.093, 0.4132], ["C", "2i", 0.1911, 0.7949, 0.6687], ["C", "2i", 0.1877, 0.7765, 0.2406], ["C", "2i", 0.2201, 0.8903, 0.7608], ["C", "2i", 0.2386, 0.4909, 0.3511], ["C", "2i", 0.2851, 0.6122, 0.0849], ["C", "2i", 0.2947, 0.886, 0.3213], ["C", "2i", 0.4371, 0.2124, 0.1542], ["H", "2i", 0.024, 0.269, 0.4898], ["H", "2i", 0.0154, 0.7375, 0.2819], ["H", "2i", 0.0811, 0.7013, 0.9457], ["H", "2i", 0.1129, 0.3466, 0.9348], ["H", "2i", 0.0957, 0.5506, 0.3953], ["H", "2i", 0.1388, 0.0511, 0.953], ["H", "2i", 0.152, 0.434, 0.2755], ["H", "2i", 0.2174, 0.516, 0.0935], ["H", "2i", 0.2812, 0.1496, 0.854], ["H", "2i", 0.2824, 0.8679, 0.0836], ["H", "2i", 0.3125, 0.7148, 0.6633], ["H", "2i", 0.2955, 0.0863, 0.4822], ["H", "2i", 0.3215, 0.4315, 0.4148], ["H", "2i", 0.317, 0.8617, 0.4138], ["H", "2i", 0.3214, 0.1979, 0.0731], ["H", "2i", 0.3146, 0.2137, 0.2335], ["H", "2i", 0.4483, 0.6089, 0.0244], ["H", "2i", 0.455, 0.6991, 0.8452], ["H", "2i", 0.4848, 0.9124, 0.2902], ["O", "2i", 0.3352, 0.4919, 0.768], ["O", "2i", 0.3979, 0.891, 0.8498], ["O", "2i", 0.4196, 0.3333, 0.5979], ["N", "2i", 0.3659, 0.6754, 0.2039], ["S", "2i", 0.4877, 0.5873, 0.2995]], "relaxed_in": "r²SCAN+rVV10", "starting_structure": "a measured one from the Crystallography Open Database"}, "ground_state": {"method": "r²SCAN+rVV10", "program": "dft", "energy_above_hull_meV_per_atom": 169, "magnetic_order": "none"}, "notes_on_the_results": {"notes": ["Without the coupling, neither edge is a threefold level that lies clear of the other bands, so no split-off energy is given."]}, "run_times": {"this_property": ["r²SCAN single point, 2 runs (76 atoms): 15 s (16 k-points) and 29 s (63 k-points) on 16 vCPUs (Intel Xeon).", "r²SCAN single point with band energies, 2 runs (76 atoms, 16 k-points): 22 s (bands at 96 k-points) and 38 s (bands at 31 k-points) on 16 vCPUs.", "r²SCAN+SOC single point with band energies (76 atoms, 16 k-points, with a search for the band edges over many further k-points): 65 s on 16 vCPUs (Intel Xeon).", "Together these used 45 vCPU-minutes."]}}